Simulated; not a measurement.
{"formula": "CuAuTe4", "space_group": "P2/c", "property": "Bader charges", "method": {"name": "r²SCAN+rVV10, with Bader's analysis of the density", "program": "our DFT code", "known_error": "In our tests on over 100 crystals, our DFT code's and VASP's mean charges of an element differed by 0.01 e in the median, and by about 0.3 e at most, in perchlorates, where our DFT code's match a calculation with all the electrons."}, "notes": ["A Bader charge is not an oxidation state: in a salt it's usually smaller, and in an alloy it also counts how the atoms share the space.", "Our own script averages the atoms' charges, and gives any maximum of the density on a bond between two like atoms of a non-metal or metalloid to those atoms.", "Electrons between the atoms, as in an electride, count as an atom's unless the density has a maximum there.", "The values leave out spin–orbit coupling.", "The remaining notes are on the crystal's structure and ground state.", "r²SCAN+rVV10 puts Cu's and Ag's filled d levels too high, so such a compound's gap is typically 0.6 to 1.1 eV too narrow, and can close."], "structure": {"cell": {"a": 8.751, "b": 4.465, "c": 10.121, "beta": 125.91}, "sites": [["Cu", "2e", 0, 0.053, 0.25], ["Au", "2b", 0.5, 0.5, 0], ["Te", "4g", 0.1883, 0.4422, 0.4903], ["Te", "4g", 0.2937, 0.0808, 0.762]], "relaxed_in": "r²SCAN+rVV10", "starting_structure": "a calculated one, made by putting other elements into a structure from the Materials Project or the Crystallography Open Database and relaxing it with the learned potential PET-OMat"}, "values": {"mean_charges_e": {"Cu": 0.2, "Au": -0.26, "Te": 0.02}, "mean_basin_volumes_Å3": {"Cu": 15.3, "Au": 23.7, "Te": 30.3}}, "ground_state": {"method": "r²SCAN+rVV10", "program": "our DFT code", "energy_above_hull_meV_per_atom": 0, "magnetic_order": "none"}, "run_times": {"this_property": ["Our DFT code, r²SCAN+rVV10 single point with Bader charges (12 atoms, 288 k-points): 32 s on 16 vCPUs (AMD EPYC)."]}}